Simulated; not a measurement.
{"formula": "Ga2SnSe4", "space_group": "Cccm", "property": "Seebeck coefficient against doping and temperature", "of": {"carriers": "holes"}, "method": {"name": "Boltzmann equation at a constant relaxation time, on r²SCAN's bands with spin–orbit coupling and without rVV10", "program": "The DFT code and BoltzTraP2 26.3.1", "known_error": "In our only tests with gaps over 1 eV in r²SCAN, on three oxides and TiCoSb, whose gaps reach 2.2 eV, it fell short of all 14 measured coefficients, typically by a third. Our checks add no k-points between the lines that a note describes, so a value can occasionally be off by several times what they show, above all where many bands cross near an edge, as in a supercell."}, "notes": ["Each mass is that of one parabolic band with as many holes and the same conductivity or Seebeck coefficient.", "The values without an axis are for grains of all orientations side by side.", "While one sign of carrier conducts, the coefficient depends on how the relaxation time changes with energy, and not on its length. The second set of values has scattering in proportion to the density of states, which in doped crystals missed measurements by more, nearly always falling short, and sometimes had the wrong sign.", "Doping only moves the Fermi level in the static crystal's bands, which is crude at 10²¹ per cm³. Phonon drag and polarons are left out, and whether the crystal can be so doped or so heated isn't calculated.", "The remaining notes are on the crystal's structure and ground state.", "The gap in r²SCAN+rVV10 is typically 20 to 30% too narrow, by our tests."], "values": {"net_doping_per_cm3": [1e+18, 1e+19, 1e+20, 1e+21], "seebeck_coefficient_microvolt_per_K": {"300 K": [454, 260, 110, 33], "600 K": [570, 374, 196, 62], "900 K": [637, 440, 250, 88]}, "seebeck_coefficient_with_scattering_by_density_of_states_microvolt_per_K": {"300 K": [404, 209, 42, 14], "600 K": [487, 290, 107, 15], "900 K": [549, 352, 162, 25]}, "seebeck_coefficient_by_axis_microvolt_per_K": {"a": {"300 K": [491, 295, 132, 48], "600 K": [605, 408, 223, 92], "900 K": [675, 478, 286, 128]}, "b": {"300 K": [432, 238, 82, 18], "600 K": [533, 337, 160, 54], "900 K": [605, 408, 221, 88]}, "c": {"300 K": [465, 271, 120, 34], "600 K": [584, 387, 207, 59], "900 K": [645, 447, 255, 80]}}, "conductivity_over_relaxation_time_1e18_per_ohm_m_s": {"300 K": [0.061, 0.61, 5.4, 33], "600 K": [0.051, 0.5, 4.6, 30], "900 K": [0.04, 0.4, 3.8, 26]}, "conductivity_over_relaxation_time_by_axis_1e18_per_ohm_m_s": {"a": {"300 K": [0.011, 0.11, 1.3, 9.9], "600 K": [0.012, 0.12, 1.2, 9.8], "900 K": [0.011, 0.11, 1.1, 9.3]}, "b": {"300 K": [0.07, 0.68, 4.9, 16], "600 K": [0.046, 0.45, 3.6, 16], "900 K": [0.031, 0.3, 2.7, 14]}, "c": {"300 K": [0.1, 1.0, 10, 72], "600 K": [0.095, 0.95, 9.1, 64], "900 K": [0.08, 0.79, 7.6, 53]}}, "undoped_seebeck_coefficient_microvolt_per_K": {"900 K": -20}, "undoped_seebeck_coefficient_with_scattering_by_density_of_states_microvolt_per_K": {"900 K": 264}, "undoped_seebeck_coefficient_by_axis_microvolt_per_K": {"a": {"900 K": -620}, "b": {"900 K": 217}, "c": {"900 K": 103}}, "undoped_conductivity_over_relaxation_time_1e18_per_ohm_m_s": {"900 K": 0.00049}, "undoped_conductivity_over_relaxation_time_by_axis_1e18_per_ohm_m_s": {"a": {"900 K": 0.0003}, "b": {"900 K": 0.0003}, "c": {"900 K": 0.00087}}, "undoped_carriers_of_each_sign_per_cm3": {"900 K": 6000000000000000.0}, "fermi_level_below_the_valence_band_top_eV": {"300 K": [-0.07, -0.01, 0.09, 0.28], "600 K": [-0.21, -0.09, 0.05, 0.27], "900 K": [-0.38, -0.2, -0.01, 0.24]}, "conductivity_mass_in_electron_masses": {"300 K": [0.46, 0.46, 0.52, 0.86], "600 K": [0.55, 0.56, 0.61, 0.95], "900 K": [0.7, 0.7, 0.74, 1.1]}, "seebeck_mass_in_electron_masses": {"300 K": [0.74, 0.74, 0.86, 1.1], "600 K": [0.91, 0.92, 1.0, 1.0], "900 K": [1.0, 1.0, 1.1, 1.0]}, "highest_power_factor_over_relaxation_time_1e10_W_per_m_K2_s": {"300 K": 8.1, "600 K": 20, "900 K": 29}, "doping_at_that_power_factor_per_cm3": {"300 K": 3e+20, "600 K": 3e+20, "900 K": 3e+20}, "seebeck_coefficient_at_that_power_factor_microvolt_per_K": {"300 K": 75, "600 K": 135, "900 K": 165}, "with_a_coefficient_of_at_least_100_microvolt_per_K": {"highest_power_factor_over_relaxation_time_1e10_W_per_m_K2_s": {"300 K": 6.8}, "doping_at_that_power_factor_per_cm3": {"300 K": 1e+20}, "seebeck_coefficient_at_that_power_factor_microvolt_per_K": {"300 K": 101}}, "gap_of_these_bands_eV": 1.6}, "structure": {"cell": {"a": 6.26, "b": 10.628, "c": 10.673}, "sites": [["Ga", "8l", 0.0017, 0.2622, 0], ["Sn", "4a", 0, 0, 0.25], ["Se", "8k", 0.25, 0.25, 0.1736], ["Se", "8l", 0.2325, 0.9227, 0]], "relaxed_in": "r²SCAN+rVV10", "starting_structure": "a calculated one from the Alexandria database"}, "ground_state": {"method": "r²SCAN+rVV10", "program": "dft", "energy_above_hull_meV_per_atom": 38, "magnetic_order": "none"}, "notes_on_the_results": {"notes": ["The bands have a gap of 1.60 eV, against a gap of 1.63 eV without spin–orbit coupling.", "Within 0.3 eV of their top, the valence bands have maxima at the zone-boundary point k = (0, 1, 0) (one valley). Here k is in the reciprocal axes of the conventional cell. Valleys with a barrier of under 15 meV between them count as one. Where two bands cross, the interpolation can make the crossing look like a valley.", "The sums count the calculated bands' states within 1.2 eV of the band edges, with BoltzTraP2's limit on the Fermi function's argument (fd._FD_XMAX) set to 60. For the second set, our script finds the mean squared velocity at each energy in bins of 0.005 meV, on up to eight randomly shifted k-meshes.", "BoltzTraP2 interpolated the bands from 795 k-points that symmetry leaves distinct, and misses further points near the edges by about 1 meV. The crystal's lattice planes lie up to 10.7 Å apart, so each k-point near a band edge was put on a line of 12 across the zone, at right angles to those planes. As a check, the sums were repeated with lines of half as many, and with a Fourier series that is smoother from one line to the next, each time with other random shifts. That changes the given tables of Seebeck coefficients and conductivities by 3% or less, with a coefficient's size taken as at least 86 μV/K and at most 500.", "The undoped values hang on the gap, and the coefficient above all on the assumption that electrons and holes have the same relaxation time. At 900 K the two sets disagree even in its sign, so the bands alone don't settle it. At 900 K they hold only for a perfect crystal, since a real one's defects can outnumber so few carriers. At 300 and 600 K so few carriers cross the gap that they aren't given.", "The highest power factor is sought among the dopings of 10¹⁷ to 10²¹ per cm³ that give the coefficient the carriers' own sign, and leave the Fermi level within 0.5 eV of the gap. At 300 K its coefficient is under 100 μV/K in size, so the carriers' own conduction of heat would leave a poor thermoelectric."]}, "run_times": {"this_property": ["r²SCAN single point, 2 runs (14 atoms): 9 s (32 k-points) and 16 s (108 k-points) on 4 vCPUs (AMD EPYC).", "r²SCAN single point with band energies (14 atoms, 32 k-points, bands at 55 k-points): 11 s on 16 vCPUs (AMD EPYC).", "r²SCAN single point with band energies (14 atoms, 32 k-points, bands at 32 k-points): 31 s on 4 vCPUs (AMD EPYC).", "r²SCAN+SOC single point with band energies, 4 runs (14 atoms, 32 k-points): from 24 s (bands at 26 k-points) to 97 s (bands at 104 k-points) on 16 vCPUs (Intel Xeon), summing to 4.3 min.", "r²SCAN+SOC single point with band energies, 3 runs (14 atoms, 32 k-points): from 2.7 min (bands at 161 k-points) to 4.2 min (bands at 162 k-points) on 16 vCPUs (Intel Xeon), summing to 11 min.", "BoltzTraP2, band interpolation and Boltzmann transport, 3 runs (14 atoms, 12 bands): from 16 s (795 irreducible k-points) to 22 s (724 irreducible k-points) on 4 vCPUs (AMD EPYC), summing to 56 s.", "BoltzTraP2, band interpolation and search for valleys (14 atoms, 12 bands, 317 irreducible k-points): 3 s on 4 vCPUs (AMD EPYC).", "Together these used 4.2 vCPU-hours."]}}